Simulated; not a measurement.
{"formula": "K2TeI6", "space_group": "P2_1/c", "property": "point defect", "of": {"defect": "interstitial H"}, "method": {"name": "r²SCAN+rVV10 supercell at one k-point, searched from several starting structures in PBEsol, corrected for its size, and set against HSE06's band edges", "program": "VASP 6.6.1, with our DFT code for the band edges and the permittivity, and pydefect 0.10.1 for the correction", "known_error": "Hydrogen's levels were 0.07 eV from measured ones on average in eight semiconductors; formation energies were 0.5 eV off for Schottky and Frenkel pairs, nearly all in halides, and a like calculation of neutral oxygen vacancies was 0.8 eV off."}, "notes": ["Charges from +1 to −1 were calculated, in a supercell of 54 atoms whose images lie 11.4 Å apart. There, at one mean-value k-point, away from Γ, VASP relaxed eleven defect structures with PBEsol, and then, with r²SCAN+rVV10, the best at each charge that the defect held. A relaxation stops, often at its first step in the second functional, once it is predicted to gain under 4 meV more in the first or 8 meV in the second, and that gain is counted. One that runs out of steps may have up to 50 meV left. The size correction (after Kumagai and Oba) uses a static permittivity of 8.2 to 8.8 by axis.", "H₂ is taken as no richer than at 1000 K and 1 bar, and all else is at 0 K. Steam and hydrogen's other gaseous compounds are counted only as solids at 0 K, so in a crystal that hydrogen reduces easily the true formation energy is higher.", "Only its likeliest places were calculated, so a lower one may have been missed. Only the nearest neighbours are listed, so longer bonds may be left out.", "The remaining notes are on the crystal's structure and ground state.", "The gap of a halide in r²SCAN+rVV10 is typically 25 to 35% too narrow, by our tests.", "With spin–orbit coupling a gap in r²SCAN+rVV10 is usually too narrow, so it needn't be nearer the real one than the gap without."], "caution": "Some of these results are doubtful; see the notes after them.", "structure": {"cell": {"a": 7.889, "b": 8.269, "c": 13.759, "beta": 124.45}, "sites": [["K", "4e", 0.2818, 0.0854, 0.7532], ["Te", "2a", 0, 0, 0], ["I", "4e", 0.1636, 0.0047, 0.2533], ["I", "4e", 0.2307, 0.6976, 0.0382], ["I", "4e", 0.3529, 0.1968, 0.0466]], "relaxed_in": "r²SCAN+rVV10", "starting_structure": "a calculated one from the Materials Project"}, "values": {"host_band_gap_eV": 2.17, "stable_charges": [1, 0, -1], "transition_levels": [{"charges": "+1/0", "above_valence_band_eV": 1.19, "below_conduction_band_eV": 0.98}, {"charges": "0/-1", "above_valence_band_eV": 1.47, "below_conduction_band_eV": 0.7}], "formation_energy_with_fermi_level_at_valence_band_top_eV": {"+1": 0.51, "0": 1.7, "-1": 3.17}, "formation_energy_with_fermi_level_in_mid_gap_eV": 1.6, "growth_for_these_energies": {"favours_the_defect": "most", "chemical_potentials_from_elements_at_0_K_eV": {"H": -0.71}, "in_equilibrium_with": ["H₂ gas at 1000 K and 1 bar"]}, "unpaired_electrons": {"+1": 0, "0": 1, "-1": 0}, "capture_of_a_carrier": {"charge_before": 0, "captures": "hole", "zero_phonon_line_eV": 1.19, "relaxation_energy_eV": 0.62, "mean_phonon_energy_meV": null, "huang_rhys_factor": null, "classical_barrier_to_nonradiative_capture_eV": null, "emission_peak_if_radiative_eV": 0.58, "emission_width_at_300_K_eV": 0.43}}, "ground_state": {"method": "r²SCAN+rVV10", "program": "our DFT code", "energy_above_hull_meV_per_atom": 0, "magnetic_order": "none"}, "notes_on_the_results": {"notes": ["Aligned by the mean electrostatic potential, HSE06's valence-band top lies 0.21 eV below r²SCAN+rVV10's, and its conduction-band bottom 0.15 eV above r²SCAN+rVV10's, whose gap is 1.81 eV with the supercell's settings. These values leave out spin–orbit coupling, which narrows the ground state's gap by 0.24 eV. Unless it is said below, a deep level stays put while those edges move, so its depth changes by that edge's shift.", "At a charge of +1, it has 2 I at 1.86 to 2.05 Å. At a charge of 0, with one unpaired electron and 86% of the atoms' spin on one Te and one I, it has 1 I at 1.69 Å. At a charge of −1, it has 1 Te at 1.85 Å and 1 I at 2.01 Å, and 2 I atoms have moved 0.7 to 0.8 Å away from it.", "At a charge of 0 the defect can capture a hole from the valence-band top, which frees 1.19 eV. The atoms then rearrange, by 14.8 amu^½ Å in mass-weighted distance, and give 0.62 eV to phonons, so the emission peaks at 0.58 eV. Of that relaxation, 0.06 eV is the correction for the cell's size, mostly for the ions' polarisation beyond it. The motion and its forces are only those within the cell. An atom moves by 1.5 Å or more, so that distance is too long if a like site lies nearer. By the forces that set off that motion, the phonons' mean energy is 24 meV, and so the Huang–Rhys factor is 26. That makes the band 0.28 eV wide at half its height in the cold, and 0.43 eV at 300 K. The two states' parabolas cross 0.13 eV up, which is the classical barrier to capture without light. Any error in HSE06's gap passes into these energies. One pair of parabolas doesn't describe so long a move, so the phonons' energy, the Huang–Rhys factor and the barrier can't be trusted. In our tests in GaN, this method's emission peaks were 0.15 to 0.9 eV too low.", "In r²SCAN+rVV10 the lowest state at a charge of −1 came from the proton's own structure, and lies 0.13 eV below the best from the other starting structures.", "The remaining notes are on the crystal's structure and ground state.", "Only estimates put some other structures of this formula higher, so one may still be lower. They rest partly on a stored DFT result in our DFT code's r²SCAN, shifted by a fit to the scale of our DFT code's r²SCAN+rVV10, and partly on a structure that a learned potential relaxed, and DFT didn't.", "The ground state's band edges weren't searched for again with spin–orbit coupling, so its gap with that may be too wide."]}, "run_times": {"this_property": ["Our DFT code, r²SCAN single point (18 atoms, 18 k-points): 20 s on 4 vCPUs (AMD EPYC).", "Our DFT code, r²SCAN single point (18 atoms, 60 k-points): 16 s on 16 vCPUs (AMD EPYC).", "Our DFT code, r²SCAN single point with band energies, 6 runs (18 atoms): from 9 s (36 k-points, bands at 4 k-points) to 25 s (18 k-points, bands at 56 k-points) on 16 vCPUs (AMD EPYC), summing to 86 s.", "Our DFT code, HSE06 single point with band energies (18 atoms, 18 k-points, bands at 4 k-points): 3.4 min on 32 vCPUs (AMD EPYC).", "Our DFT code, r²SCAN DFPT Γ-point phonons, permittivity and Born charges with their ground state (18 atoms, 24 k-points, further k-points of its own for the field's response): 3.5 min on 16 vCPUs (Intel Xeon).", "pydefect, finite-size charge corrections, 14 runs: 2 to 3 s each on 4 vCPUs (AMD EPYC), summing to 37 s.", "Its runs, timed or not, include those on the perfect crystal, and any on an element, but not those behind its hull of competing phases."]}}